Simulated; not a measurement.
{"formula": "Mg3Ag4", "space_group": "R-3", "property": "electric field gradients and quadrupole couplings", "method": {"name": "r²SCAN", "program": "dft", "known_error": "In our tests on 74 crystals, 83 quadrupole couplings of various elements lay typically 10% from the measured ones, and within 25% four times in five, though small ones can be far off."}, "notes": ["The gradients are for atoms at rest. Vzz is the tensor's principal value of largest size. A coupling is the size of eQVzz/h, for the isotope's tabulated quadrupole moment Q (Stone, IAEA, INDC(NDS)-0833, 2021). A site's number counts its element's sites in the structure's order."], "caution": "Some of these results are doubtful; see the notes after them.", "structure": {"cell": {"a": 12.32, "c": 5.702}, "sites": [["Mg", "18f", 0.0469, 0.2346, 0.1748], ["Ag", "3a", 0, 0, 0], ["Ag", "3b", 0, 0, 0.5], ["Ag", "18f", 0.0486, 0.2422, 0.6716]], "relaxed_in": "r²SCAN", "starting_structure": "a calculated one from the Alexandria database"}, "values": {"sites": {"Mg": {"Vzz_1e21_V_per_m2": -0.11, "asymmetry": 0.77, "Vzz_axis": "at 25° to its shortest bond (to Ag)", "isotope": "25Mg", "quadrupole_coupling_size_MHz": 0.527, "highest_NQR_line_MHz": 0.145}, "Ag1": {"Vzz_1e21_V_per_m2": -4.73, "asymmetry": 0.0}, "Ag2": {"Vzz_1e21_V_per_m2": -0.85, "asymmetry": 0.0}, "Ag3": {"Vzz_1e21_V_per_m2": -1.85, "asymmetry": 0.19}}}, "ground_state": {"method": "r²SCAN", "program": "dft", "energy_above_hull_meV_per_atom": 12, "magnetic_order": "none"}, "notes_on_the_results": {"notes": ["At Mg, a coarser mesh of k-points changes the gradient by 8%.", "At Ag1, Ag2 and Ag3, a coarser mesh of k-points may change the gradient by up to a quarter, or by 0.04 × 10²¹ V/m² where it is small."]}, "run_times": {"this_property": ["r²SCAN single point with electric field gradients, 2 runs (14 atoms): 12 s (864 k-points) and 13 s (432 k-points) on 16 vCPUs."]}}